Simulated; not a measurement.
{"formula": "VPd14Sn", "space_group": "P4/mmm", "property": "electric field gradients and quadrupole couplings", "method": {"name": "r²SCAN", "program": "our DFT code", "known_error": "In our tests on 74 crystals, none a known magnet or with a U, 83 quadrupole couplings lay typically 10% from the measured ones, but small ones can be far off, and in four salts with nearly degenerate d orbitals Fe's Mössbauer splittings were mostly 1.6 to 3 times too large."}, "notes": ["The gradients are for atoms at rest. Vzz is the tensor's principal value of largest size. A coupling is the size of eQVzz/h, for the isotope's tabulated quadrupole moment Q (Stone, IAEA, INDC(NDS)-0833, 2021). A site's number counts its element's sites in the structure's order.", "Spin–orbit coupling is left out, which can move the gradients at and beside Sn. In our tests it moved some heavy elements' by next to nothing, and Bi's in Bi₂Se₃ by over half.", "The gradients are those of the magnetic state, whose order, uneven filling of the orbitals or slight distortion can give a site a gradient or an asymmetry that the structure's symmetry forbids. Where it makes a site's atoms differ, the largest is given. An NQR line leaves out the hyperfine field of that order, which would split it.", "The remaining notes are on the crystal's structure and ground state.", "r²SCAN can give a metal moments that are too large, or that the real one lacks, and can choose the wrong order."], "caution": "Some of these results are doubtful; see the notes after them.", "values": {"sites": {"V": {"Vzz_1e21_V_per_m2": -1.2, "asymmetry": 0.0, "Vzz_axis": "along c", "isotope": "51V", "quadrupole_coupling_size_MHz": 1.51, "highest_NQR_line_MHz": 0.324}, "Pd1": {"Vzz_1e21_V_per_m2": -1.99, "asymmetry": 0.0, "isotope": "105Pd", "quadrupole_coupling_size_MHz": 31.7, "highest_NQR_line_MHz": 9.51}, "Pd2": {"Vzz_1e21_V_per_m2": -3.86, "asymmetry": 0.0, "isotope": "105Pd", "quadrupole_coupling_size_MHz": 61.6, "highest_NQR_line_MHz": 18.5}, "Pd3": {"Vzz_1e21_V_per_m2": 0.91, "asymmetry": 0.51, "isotope": "105Pd", "quadrupole_coupling_size_MHz": 14.5, "highest_NQR_line_MHz": 4.16}, "Pd4": {"Vzz_1e21_V_per_m2": -5.83, "asymmetry": 0.56, "isotope": "105Pd", "quadrupole_coupling_size_MHz": 93.1, "highest_NQR_line_MHz": 26.5}, "Pd5": {"Vzz_1e21_V_per_m2": 2.99, "asymmetry": 0.96, "isotope": "105Pd", "quadrupole_coupling_size_MHz": 47.8, "highest_NQR_line_MHz": 12.7}, "Sn": {"Vzz_1e21_V_per_m2": -2.03, "asymmetry": 0.0}}}, "structure": {"cell": {"a": 5.561, "c": 7.805}, "sites": [["V", "1a", 0, 0, 0], ["Pd", "1b", 0, 0, 0.5], ["Pd", "1d", 0.5, 0.5, 0.5], ["Pd", "2e", 0, 0.5, 0.5], ["Pd", "2f", 0, 0.5, 0], ["Pd", "8r", 0.2464, 0.2464, 0.2462], ["Sn", "1c", 0.5, 0.5, 0]], "relaxed_in": "r²SCAN", "starting_structure": "a calculated one from the Alexandria database"}, "ground_state": {"method": "r²SCAN", "program": "our DFT code", "energy_above_hull_meV_per_atom": 31, "magnetic_order": "ferromagnetic"}, "notes_on_the_results": {"notes": ["By Löwdin's projections, V's d orbitals hold 3.62 electrons, and dxy + dx²−y² − (dxz + dyz)/2 − dz² is −0.04, with z along the axis of Vzz. These counts move charge from anions to cations, so they compare only between sites with like neighbours, and to about 0.03 electron. A positive imbalance makes Vzz more positive, but uneven p orbitals, which aren't counted, often outweigh it.", "The gradient at Pd1, Pd2, Pd3, Pd4 and Pd5 is what is left of large parts that cancel. In our repeats of gradients over 0.3 × 10²¹ V/m² that passed our other checks, our DFT code's and VASP's sizes differed by over a quarter at 3 of 36 sites of Pd and 12 of 55 of Pt.", "At Pd1, Pd2, Pd3, Pd4, Pd5 and Sn, a coarser mesh of k-points may change the gradient by up to a quarter, or by 0.04 × 10²¹ V/m² where it is small.", "Where the asymmetry is near 1, Vzz's sign and axis say little."]}, "run_times": {"this_property": ["Our DFT code, r²SCAN single point with electric field gradients, 2 runs (16 atoms, spin-polarised): 89 s (392 k-points) and 2.2 min (768 k-points) on 16 vCPUs (Intel Xeon).", "Our DFT code, r²SCAN single point (16 atoms, 1,152 k-points, spin-polarised): 5.0 min on 16 vCPUs (Intel Xeon).", "Together these used 2.3 vCPU-hours."]}}